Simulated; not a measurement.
{"formula": "Ba2MnUO6", "space_group": "Fm-3m", "property": "magnetic ordering temperature, exchange couplings and magnons", "method": {"name": "r²SCAN+U (U = 1.7 eV on Mn and 1 eV on uranium) fit to collinear orders' energies, with a classical Monte Carlo", "program": "The DFT code and UppASD 6.0.2", "known_error": "On oxides and fluorides with a U it was mostly too low, and came within a quarter of the measured ordering temperature for 7 of 9 in our first test but only 1 of 11 in a second, where it gave 0.1 to 2 times the measured one, and it was far too high for a ferromagnetic iodide."}, "notes": ["The couplings are from the energies of collinear orders, with the relaxed crystal held. 10 runs were made, in cells of up to 40 atoms. The k-meshes have 16 to 36 points.", "The Curie–Weiss temperature is much rougher than an ordering temperature, and can have the wrong sign where couplings compete.", "A coupling's neighbours are the number of such pairs that an atom of its first site has, on average.", "With the same couplings, quantum spins S would have mean-field and Curie–Weiss temperatures (S + 1)/S times as large as these classical ones.", "With a U the couplings and magnons may still be too strong. Classical spins order too low, which can hide that in the temperature.", "The values leave out spin–orbit coupling.", "The remaining notes are on the crystal's structure and ground state.", "In our tests on oxides of divalent Mn or Ni, the gap in r²SCAN with a U was mostly too narrow, by up to 1.8 eV.", "r²SCAN+U can choose the wrong magnetic order, or give one to a crystal that really has none."], "caution": "Some of these results are doubtful; see the notes after them.", "structure": {"cell": {"a": 8.484}, "sites": [["Ba", "8c", 0.25, 0.25, 0.25], ["Mn", "4a", 0, 0, 0], ["U", "4b", 0.5, 0.5, 0.5], ["O", "24e", 0.2542, 0, 0]], "relaxed_in": "r²SCAN+U (U = 1.7 eV on Mn and 1 eV on uranium)", "starting_structure": "a calculated one from the Materials Project"}, "values": {"curie_temperature_K": 46, "mean_field_temperature_K": 56, "curie_weiss_temperature_K": 56, "model_keeps_the_order": true, "magnon_bandwidth_meV": 11, "mean_spins_with_what_they_induce_μB": {"Mn": 5.0}, "chief_couplings": [{"pair": "Mn–Mn", "distance_Å": 6.0, "neighbours": 12, "J_meV": 0.19}, {"pair": "Mn–Mn", "distance_Å": 8.48, "neighbours": 6, "J_meV": 2.03}]}, "measured": ["Measured: Curie temperature 55 K.", "Measured: Curie-Weiss temperature -5 K ((NH4)3FeF6 type, fit from 77 to 1200 K, magnetic susceptibility)."], "ground_state": {"method": "r²SCAN+U", "program": "dft", "energy_above_hull_meV_per_atom": 0, "magnetic_order": "ferromagnetic"}, "notes_on_the_results": {"notes": ["They are fitted to E = −Σ J e·e over pairs of unit vectors, so a positive J favours parallel spins. There are 2 couplings, out to 8.5 Å, which take in those of longer bonds. The fit misses the energies by 0.03 meV per spin, where those energies span 13 meV per spin.", "All of one atom's couplings add up to: Mn +14.4 meV.", "In the model this order is stable against every small turn, so no spiral, canting or other order lies lower.", "The order's stiffness depends on distant couplings, which stand in for all longer ones, so the Monte Carlo's figure is rough.", "The magnons are from linear spin-wave theory without anisotropy, and the stiffness D of ħω = Dq² is 64 meV Å². That is an exchange stiffness A of 0.83 pJ/m. But the long waves depend too much on distant couplings for that to be given as a value."]}, "run_times": {"this_property": ["r²SCAN+U single point, 6 runs (spin-polarised): from 20 s (20 atoms, 32 k-points) to 81 s (40 atoms, 16 k-points) on 4 vCPUs (AMD EPYC), summing to 3.8 min.", "r²SCAN+U single point, 4 runs (40 atoms, 16 k-points, spin-polarised): 29 to 43 s each on 16 vCPUs (AMD EPYC), summing to 2.4 min.", "UppASD, classical Heisenberg Monte Carlo temperature scan with the model's ground state and spin waves (1 spin and 9 couplings per cell, supercells of some thousands of spins): 24 s on 16 vCPUs (AMD EPYC).", "Together these used 60 vCPU-minutes."]}}